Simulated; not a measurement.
{"formula": "FeSeO4", "space_group": "Pmn2_1", "property": "band gap", "method": {"name": "HSE06, without phonons or spin–orbit coupling", "program": "dft", "known_error": "In our tests on 44 magnetic insulators of 3d metals, HSE06 missed the measured gap, mostly an edge of absorption, by 0.7 eV on average, and was usually too wide."}, "notes": ["Whether the gap is direct is judged in the zone of the magnetic cell, which is twice as large as the crystal's primitive cell and folds its bands.", "Excitations within a partly filled d shell can absorb light far below this gap.", "The remaining notes are on the crystal's structure and ground state.", "r²SCAN+U can choose the wrong magnetic order, or give one to a crystal that really has none."], "structure": {"cell": {"a": 6.103, "b": 4.963, "c": 4.833}, "sites": [["Fe", "2a", 0, 0.0682, 0], ["Se", "2a", 0, 0.6575, 0.4422], ["O", "2a", 0, 0.3465, 0.3389], ["O", "2a", 0, 0.6883, 0.7784], ["O", "4b", 0.2102, 0.8287, 0.3045]], "relaxed_in": "r²SCAN+U (U = 2.5 eV on Fe)", "starting_structure": "a calculated one from the Alexandria database"}, "values": {"band_gap_eV": 2.77, "gap_type": "direct", "least_direct_gap_eV": 2.77, "sizes_of_the_largest_moments_within_atomic_spheres_μB": {"Fe": 3.47}}, "ground_state": {"method": "r²SCAN+U", "program": "dft", "energy_above_hull_meV_per_atom": 116, "band_gap_eV": 2.09, "magnetic_order": "antiferromagnetic"}, "notes_on_the_results": {"notes": ["The remaining notes are on the crystal's structure and ground state.", "Another structure of this formula, one from the Materials Project in space group Cmcm, lies 40 meV per atom below the crystal."]}, "run_times": {"this_property": ["HSE06 single point (24 atoms, 32 k-points, spin-polarised): 53 s on 16 vCPUs (AMD EPYC)."]}}